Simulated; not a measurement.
{"series": "A molecule breaks one of a surface atom's bonds (the etchant: HF; the surface: Si(111), with one H on each top Si atom; the site: 1; the bond: to H; the atom's end groups: H; the atom's bonds to the solid: 3)", "what_changes": "the proton's relay", "about": "These values are gathered from the members' own records, and the series may have further members that aren't given here. A pair of members is compared in the methods that have both. The methods disagree on it if two put it in opposite orders, each by more than any stated margin, and it's otherwise too close to tell if one is within that margin. Signs are counted likewise. A percentage is null where the mean size is within the margin. Agreement between methods doesn't show that they're right.", "quantities": [{"quantity": "the barrier from the lowest earlier minimum on the surface to the saddle, in eV", "methods_and_checks": ["Plane-wave PAW DFT on slabs in the DFT code, with no zero-point terms. A learned potential proposed the structures, r²SCAN+rVV10 converged them, and any other method is a single point on those. Where 17 saddles from the same search were set against experiments, mostly for small molecules on silicon and metals, r²SCAN+rVV10's energy from the gas was off by 0.38 eV on average (70% of their mean size), and too low in 16. Against seven measured activation energies of eliminations from silanes, halodisilanes and germanes in the gas, r²SCAN+rVV10 with zero-point terms was off by 0.18 eV on average (8%), and missed our mark on the changes between like reactions (0.28 eV off, or about 100% of their mean size). On those molecules ωB97M-V (7%) and CCSD(T) (5%) met our marks. The highest step of one atom's removal didn't predict the measured activation energies of eight whole etches of Si and SiO₂, and missed our mark. Three of those, all by halogens or their atoms, had a stage for which no path to a stable product was found, and the other five were off by 0.8 eV on average (about 80%). RPBE has no dispersion term, so can put a state that dispersion binds, as it does a large adsorbed molecule, far too high. The methods' agreement is therefore also counted without it. A value “on a cluster” is a hybrid's on the slab, corrected to the named method on a cluster that is cut from it, and so isn't independent of that hybrid's."], "members": [{"member": "HF", "r²SCAN+rVV10": 1.25, "CCSD(T) on a cluster": 1.76, "HSE06-D3(BJ)": 1.48, "rev-vdW-DF2": 1.17, "RPBE": 1.45, "ωB97M-V": 1.55}, {"member": "H₂O", "r²SCAN+rVV10": 1.12, "CCSD(T) on a cluster": 1.52, "HSE06-D3(BJ)": 1.3, "rev-vdW-DF2": 1.1, "RPBE": 1.43, "ωB97M-V": 1.37}, {"member": "NH₃", "r²SCAN+rVV10": 0.67, "CCSD(T) on a cluster": 0.93, "HSE06-D3(BJ)": 0.78, "rev-vdW-DF2": 0.68, "RPBE": 0.97, "ωB97M-V": 0.82}, {"member": "none", "r²SCAN+rVV10": 1.33, "CCSD(T) on a cluster": 1.65, "HSE06-D3(BJ)": 1.49, "rev-vdW-DF2": 1.26, "RPBE": 1.44, "ωB97M-V": 1.5}], "agreement": {"margin": 0.03, "all methods but CCSD(T) on a cluster and RPBE": {"on_each_member's_sign": {"agree": 4, "disagree": 0}, "on_each_pair's_order": {"agree": 5, "disagree": 1}}, "all methods": {"on_each_member's_sign": {"agree": 4, "disagree": 0}, "on_each_pair's_order": {"agree": 3, "disagree": 1, "too_close_to_tell": 2}}, "HSE06-D3(BJ) against r²SCAN+rVV10": {"on_each_member's_sign": {"agree": 4, "disagree": 0}, "on_each_pair's_order": {"agree": 5, "disagree": 0, "too_close_to_tell": 1}, "mean_difference": 0.17, "mean_absolute_difference_as_percent_of_the_mean_size": 15.6, "mean_absolute_difference_in_changes_between_members_as_percent_of_their_mean_size": 18.0}, "rev-vdW-DF2 against r²SCAN+rVV10": {"on_each_member's_sign": {"agree": 4, "disagree": 0}, "on_each_pair's_order": {"agree": 6, "disagree": 0}, "mean_difference": -0.04, "mean_absolute_difference_as_percent_of_the_mean_size": 4.1, "mean_absolute_difference_in_changes_between_members_as_percent_of_their_mean_size": 15.2}, "ωB97M-V against r²SCAN+rVV10": {"on_each_member's_sign": {"agree": 4, "disagree": 0}, "on_each_pair's_order": {"agree": 5, "disagree": 1}, "mean_difference": 0.217, "mean_absolute_difference_as_percent_of_the_mean_size": 19.9, "mean_absolute_difference_in_changes_between_members_as_percent_of_their_mean_size": 25.1}, "CCSD(T) on a cluster against r²SCAN+rVV10": {"on_each_member's_sign": {"agree": 4, "disagree": 0}, "on_each_pair's_order": {"agree": 5, "disagree": 1}, "mean_difference": 0.372, "mean_absolute_difference_as_percent_of_the_mean_size": 34.1, "mean_absolute_difference_in_changes_between_members_as_percent_of_their_mean_size": 39.3}, "RPBE against r²SCAN+rVV10": {"on_each_member's_sign": {"agree": 4, "disagree": 0}, "on_each_pair's_order": {"agree": 3, "disagree": 0, "too_close_to_tell": 3}, "mean_difference": 0.23, "mean_absolute_difference_as_percent_of_the_mean_size": 21.1, "mean_absolute_difference_in_changes_between_members_as_percent_of_their_mean_size": 33.2}}}, {"quantity": "the largest rise on the whole way from the reactants to the products, any desorption included, in eV", "methods_and_checks": ["Plane-wave PAW DFT on slabs in the DFT code, with no zero-point terms. A learned potential proposed the structures, r²SCAN+rVV10 converged them, and any other method is a single point on those. Where 17 saddles from the same search were set against experiments, mostly for small molecules on silicon and metals, r²SCAN+rVV10's energy from the gas was off by 0.38 eV on average (70% of their mean size), and too low in 16. Against seven measured activation energies of eliminations from silanes, halodisilanes and germanes in the gas, r²SCAN+rVV10 with zero-point terms was off by 0.18 eV on average (8%), and missed our mark on the changes between like reactions (0.28 eV off, or about 100% of their mean size). On those molecules ωB97M-V (7%) and CCSD(T) (5%) met our marks. The highest step of one atom's removal didn't predict the measured activation energies of eight whole etches of Si and SiO₂, and missed our mark. Three of those, all by halogens or their atoms, had a stage for which no path to a stable product was found, and the other five were off by 0.8 eV on average (about 80%). RPBE has no dispersion term, so can put a state that dispersion binds, as it does a large adsorbed molecule, far too high. The methods' agreement is therefore also counted without it. A value “on a cluster” is a hybrid's on the slab, corrected to the named method on a cluster that is cut from it, and so isn't independent of that hybrid's."], "members": [{"member": "HF", "r²SCAN+rVV10": 1.25, "CCSD(T) on a cluster": 1.76, "HSE06-D3(BJ)": 1.48, "rev-vdW-DF2": 1.17, "RPBE": 1.45, "ωB97M-V": 1.55}, {"member": "H₂O", "r²SCAN+rVV10": 1.12, "CCSD(T) on a cluster": 1.52, "HSE06-D3(BJ)": 1.3, "rev-vdW-DF2": 1.1, "RPBE": 1.43, "ωB97M-V": 1.37}, {"member": "NH₃", "r²SCAN+rVV10": 0.67, "CCSD(T) on a cluster": 0.93, "HSE06-D3(BJ)": 0.78, "rev-vdW-DF2": 0.68, "RPBE": 0.97, "ωB97M-V": 0.82}, {"member": "none", "r²SCAN+rVV10": 1.33, "CCSD(T) on a cluster": 1.65, "HSE06-D3(BJ)": 1.49, "rev-vdW-DF2": 1.26, "RPBE": 1.44, "ωB97M-V": 1.5}], "agreement": {"margin": 0.03, "all methods but CCSD(T) on a cluster and RPBE": {"on_each_member's_sign": {"agree": 4, "disagree": 0}, "on_each_pair's_order": {"agree": 5, "disagree": 1}}, "all methods": {"on_each_member's_sign": {"agree": 4, "disagree": 0}, "on_each_pair's_order": {"agree": 3, "disagree": 1, "too_close_to_tell": 2}}, "HSE06-D3(BJ) against r²SCAN+rVV10": {"on_each_member's_sign": {"agree": 4, "disagree": 0}, "on_each_pair's_order": {"agree": 5, "disagree": 0, "too_close_to_tell": 1}, "mean_difference": 0.17, "mean_absolute_difference_as_percent_of_the_mean_size": 15.6, "mean_absolute_difference_in_changes_between_members_as_percent_of_their_mean_size": 18.0}, "rev-vdW-DF2 against r²SCAN+rVV10": {"on_each_member's_sign": {"agree": 4, "disagree": 0}, "on_each_pair's_order": {"agree": 6, "disagree": 0}, "mean_difference": -0.04, "mean_absolute_difference_as_percent_of_the_mean_size": 4.1, "mean_absolute_difference_in_changes_between_members_as_percent_of_their_mean_size": 15.2}, "ωB97M-V against r²SCAN+rVV10": {"on_each_member's_sign": {"agree": 4, "disagree": 0}, "on_each_pair's_order": {"agree": 5, "disagree": 1}, "mean_difference": 0.217, "mean_absolute_difference_as_percent_of_the_mean_size": 19.9, "mean_absolute_difference_in_changes_between_members_as_percent_of_their_mean_size": 25.1}, "CCSD(T) on a cluster against r²SCAN+rVV10": {"on_each_member's_sign": {"agree": 4, "disagree": 0}, "on_each_pair's_order": {"agree": 5, "disagree": 1}, "mean_difference": 0.372, "mean_absolute_difference_as_percent_of_the_mean_size": 34.1, "mean_absolute_difference_in_changes_between_members_as_percent_of_their_mean_size": 39.3}, "RPBE against r²SCAN+rVV10": {"on_each_member's_sign": {"agree": 4, "disagree": 0}, "on_each_pair's_order": {"agree": 3, "disagree": 0, "too_close_to_tell": 3}, "mean_difference": 0.23, "mean_absolute_difference_as_percent_of_the_mean_size": 21.1, "mean_absolute_difference_in_changes_between_members_as_percent_of_their_mean_size": 33.2}}}, {"quantity": "the saddle's energy from the gas, in eV", "methods_and_checks": ["Plane-wave PAW DFT on slabs in the DFT code, with no zero-point terms. A learned potential proposed the structures, r²SCAN+rVV10 converged them, and any other method is a single point on those. Where 17 saddles from the same search were set against experiments, mostly for small molecules on silicon and metals, r²SCAN+rVV10's energy from the gas was off by 0.38 eV on average (70% of their mean size), and too low in 16. Against seven measured activation energies of eliminations from silanes, halodisilanes and germanes in the gas, r²SCAN+rVV10 with zero-point terms was off by 0.18 eV on average (8%), and missed our mark on the changes between like reactions (0.28 eV off, or about 100% of their mean size). On those molecules ωB97M-V (7%) and CCSD(T) (5%) met our marks. The highest step of one atom's removal didn't predict the measured activation energies of eight whole etches of Si and SiO₂, and missed our mark. Three of those, all by halogens or their atoms, had a stage for which no path to a stable product was found, and the other five were off by 0.8 eV on average (about 80%). RPBE has no dispersion term, so can put a state that dispersion binds, as it does a large adsorbed molecule, far too high. The methods' agreement is therefore also counted without it. A value “on a cluster” is a hybrid's on the slab, corrected to the named method on a cluster that is cut from it, and so isn't independent of that hybrid's."], "members": [{"member": "HF", "r²SCAN+rVV10": 0.74, "CCSD(T) on a cluster": 1.34, "HSE06-D3(BJ)": 1.03, "rev-vdW-DF2": 0.71, "RPBE": 1.33, "ωB97M-V": 1.11}, {"member": "H₂O", "r²SCAN+rVV10": 0.43, "CCSD(T) on a cluster": 0.93, "HSE06-D3(BJ)": 0.67, "rev-vdW-DF2": 0.48, "RPBE": 1.23, "ωB97M-V": 0.75}, {"member": "NH₃", "r²SCAN+rVV10": -0.19, "CCSD(T) on a cluster": 0.19, "HSE06-D3(BJ)": -0.04, "rev-vdW-DF2": -0.14, "RPBE": 0.61, "ωB97M-V": 0.03}, {"member": "none", "r²SCAN+rVV10": 1.19, "CCSD(T) on a cluster": 1.55, "HSE06-D3(BJ)": 1.36, "rev-vdW-DF2": 1.13, "RPBE": 1.46, "ωB97M-V": 1.38}], "agreement": {"margin": 0.03, "all methods but CCSD(T) on a cluster and RPBE": {"on_each_member's_sign": {"agree": 3, "disagree": 0, "too_close_to_tell": 1}, "on_each_pair's_order": {"agree": 6, "disagree": 0}}, "all methods": {"on_each_member's_sign": {"agree": 3, "disagree": 1}, "on_each_pair's_order": {"agree": 6, "disagree": 0}}, "HSE06-D3(BJ) against r²SCAN+rVV10": {"on_each_member's_sign": {"agree": 4, "disagree": 0}, "on_each_pair's_order": {"agree": 6, "disagree": 0}, "mean_difference": 0.213, "mean_absolute_difference_as_percent_of_the_mean_size": 33.3, "mean_absolute_difference_in_changes_between_members_as_percent_of_their_mean_size": 11.0}, "rev-vdW-DF2 against r²SCAN+rVV10": {"on_each_member's_sign": {"agree": 4, "disagree": 0}, "on_each_pair's_order": {"agree": 6, "disagree": 0}, "mean_difference": 0.0025, "mean_absolute_difference_as_percent_of_the_mean_size": 7.5, "mean_absolute_difference_in_changes_between_members_as_percent_of_their_mean_size": 9.2}, "ωB97M-V against r²SCAN+rVV10": {"on_each_member's_sign": {"agree": 3, "disagree": 0, "too_close_to_tell": 1}, "on_each_pair's_order": {"agree": 6, "disagree": 0}, "mean_difference": 0.275, "mean_absolute_difference_as_percent_of_the_mean_size": 43.1, "mean_absolute_difference_in_changes_between_members_as_percent_of_their_mean_size": 14.4}, "CCSD(T) on a cluster against r²SCAN+rVV10": {"on_each_member's_sign": {"agree": 3, "disagree": 1}, "on_each_pair's_order": {"agree": 6, "disagree": 0}, "mean_difference": 0.46, "mean_absolute_difference_as_percent_of_the_mean_size": 72.2, "mean_absolute_difference_in_changes_between_members_as_percent_of_their_mean_size": 18.9}, "RPBE against r²SCAN+rVV10": {"on_each_member's_sign": {"agree": 3, "disagree": 1}, "on_each_pair's_order": {"agree": 6, "disagree": 0}, "mean_difference": 0.615, "mean_absolute_difference_as_percent_of_the_mean_size": 96.5, "mean_absolute_difference_in_changes_between_members_as_percent_of_their_mean_size": 40.4}}}, {"quantity": "the adsorption energy, in eV", "methods_and_checks": ["Plane-wave PAW DFT on slabs in the DFT code, with no zero-point terms. A learned potential proposed the structures, r²SCAN+rVV10 converged them, and any other method is a single point on those. Where 17 saddles from the same search were set against experiments, mostly for small molecules on silicon and metals, r²SCAN+rVV10's energy from the gas was off by 0.38 eV on average (70% of their mean size), and too low in 16. Against seven measured activation energies of eliminations from silanes, halodisilanes and germanes in the gas, r²SCAN+rVV10 with zero-point terms was off by 0.18 eV on average (8%), and missed our mark on the changes between like reactions (0.28 eV off, or about 100% of their mean size). On those molecules ωB97M-V (7%) and CCSD(T) (5%) met our marks. The highest step of one atom's removal didn't predict the measured activation energies of eight whole etches of Si and SiO₂, and missed our mark. Three of those, all by halogens or their atoms, had a stage for which no path to a stable product was found, and the other five were off by 0.8 eV on average (about 80%). RPBE has no dispersion term, so can put a state that dispersion binds, as it does a large adsorbed molecule, far too high. The methods' agreement is therefore also counted without it. A value “on a cluster” is a hybrid's on the slab, corrected to the named method on a cluster that is cut from it, and so isn't independent of that hybrid's."], "members": [{"member": "HF", "r²SCAN+rVV10": -0.51, "CCSD(T) on a cluster": -0.42, "HSE06-D3(BJ)": -0.46, "rev-vdW-DF2": -0.46, "RPBE": -0.12, "ωB97M-V": -0.44}, {"member": "H₂O", "r²SCAN+rVV10": -0.68, "CCSD(T) on a cluster": -0.59, "HSE06-D3(BJ)": -0.63, "rev-vdW-DF2": -0.62, "RPBE": -0.2, "ωB97M-V": -0.63}, {"member": "NH₃", "r²SCAN+rVV10": -0.86, "CCSD(T) on a cluster": -0.74, "HSE06-D3(BJ)": -0.82, "rev-vdW-DF2": -0.82, "RPBE": -0.36, "ωB97M-V": -0.79}, {"member": "none", "r²SCAN+rVV10": -0.14, "CCSD(T) on a cluster": -0.1, "HSE06-D3(BJ)": -0.13, "rev-vdW-DF2": -0.13, "RPBE": 0.03, "ωB97M-V": -0.11}], "agreement": {"margin": 0.03, "all methods but CCSD(T) on a cluster and RPBE": {"on_each_member's_sign": {"agree": 4, "disagree": 0}, "on_each_pair's_order": {"agree": 6, "disagree": 0}}, "all methods": {"on_each_member's_sign": {"agree": 3, "disagree": 0, "too_close_to_tell": 1}, "on_each_pair's_order": {"agree": 6, "disagree": 0}}, "HSE06-D3(BJ) against r²SCAN+rVV10": {"on_each_member's_sign": {"agree": 4, "disagree": 0}, "on_each_pair's_order": {"agree": 6, "disagree": 0}, "mean_difference": 0.0375, "mean_absolute_difference_as_percent_of_the_mean_size": 6.8, "mean_absolute_difference_in_changes_between_members_as_percent_of_their_mean_size": 5.6}, "rev-vdW-DF2 against r²SCAN+rVV10": {"on_each_member's_sign": {"agree": 4, "disagree": 0}, "on_each_pair's_order": {"agree": 6, "disagree": 0}, "mean_difference": 0.04, "mean_absolute_difference_as_percent_of_the_mean_size": 7.3, "mean_absolute_difference_in_changes_between_members_as_percent_of_their_mean_size": 6.9}, "ωB97M-V against r²SCAN+rVV10": {"on_each_member's_sign": {"agree": 4, "disagree": 0}, "on_each_pair's_order": {"agree": 6, "disagree": 0}, "mean_difference": 0.055, "mean_absolute_difference_as_percent_of_the_mean_size": 10.0, "mean_absolute_difference_in_changes_between_members_as_percent_of_their_mean_size": 6.0}, "CCSD(T) on a cluster against r²SCAN+rVV10": {"on_each_member's_sign": {"agree": 4, "disagree": 0}, "on_each_pair's_order": {"agree": 6, "disagree": 0}, "mean_difference": 0.085, "mean_absolute_difference_as_percent_of_the_mean_size": 15.5, "mean_absolute_difference_in_changes_between_members_as_percent_of_their_mean_size": 10.3}, "RPBE against r²SCAN+rVV10": {"on_each_member's_sign": {"agree": 3, "disagree": 0, "too_close_to_tell": 1}, "on_each_pair's_order": {"agree": 6, "disagree": 0}, "mean_difference": 0.385, "mean_absolute_difference_as_percent_of_the_mean_size": 70.3, "mean_absolute_difference_in_changes_between_members_as_percent_of_their_mean_size": 46.4}}}, {"quantity": "the reaction energy, in eV", "methods_and_checks": ["Plane-wave PAW DFT on slabs in the DFT code, with no zero-point terms. A learned potential proposed the structures, r²SCAN+rVV10 converged them, and any other method is a single point on those. Where 17 saddles from the same search were set against experiments, mostly for small molecules on silicon and metals, r²SCAN+rVV10's energy from the gas was off by 0.38 eV on average (70% of their mean size), and too low in 16. Against seven measured activation energies of eliminations from silanes, halodisilanes and germanes in the gas, r²SCAN+rVV10 with zero-point terms was off by 0.18 eV on average (8%), and missed our mark on the changes between like reactions (0.28 eV off, or about 100% of their mean size). On those molecules ωB97M-V (7%) and CCSD(T) (5%) met our marks. The highest step of one atom's removal didn't predict the measured activation energies of eight whole etches of Si and SiO₂, and missed our mark. Three of those, all by halogens or their atoms, had a stage for which no path to a stable product was found, and the other five were off by 0.8 eV on average (about 80%). RPBE has no dispersion term, so can put a state that dispersion binds, as it does a large adsorbed molecule, far too high. The methods' agreement is therefore also counted without it. A value “on a cluster” is a hybrid's on the slab, corrected to the named method on a cluster that is cut from it, and so isn't independent of that hybrid's. A relay comes back unchanged, so it can't change this energy. Any differences here only show which forms of the surface and the product each case's search found."], "members": [{"member": "HF", "r²SCAN+rVV10": -1.02, "CCSD(T) on a cluster": -0.91, "HSE06-D3(BJ)": -0.84, "rev-vdW-DF2": -0.98, "RPBE": -0.85, "ωB97M-V": -0.94}, {"member": "H₂O", "r²SCAN+rVV10": -1.02, "CCSD(T) on a cluster": -0.91, "HSE06-D3(BJ)": -0.84, "rev-vdW-DF2": -0.98, "RPBE": -0.85, "ωB97M-V": -0.94}, {"member": "NH₃", "r²SCAN+rVV10": -1.02, "CCSD(T) on a cluster": -0.91, "HSE06-D3(BJ)": -0.84, "rev-vdW-DF2": -0.98, "RPBE": -0.85, "ωB97M-V": -0.94}, {"member": "none", "r²SCAN+rVV10": -1.02, "CCSD(T) on a cluster": -0.91, "HSE06-D3(BJ)": -0.84, "rev-vdW-DF2": -0.98, "RPBE": -0.85, "ωB97M-V": -0.94}], "agreement": {"margin": 0.03, "all methods but CCSD(T) on a cluster and RPBE": {"on_each_member's_sign": {"agree": 4, "disagree": 0}, "on_each_pair's_order": {"agree": 0, "disagree": 0, "too_close_to_tell": 6}}, "all methods": {"on_each_member's_sign": {"agree": 4, "disagree": 0}, "on_each_pair's_order": {"agree": 0, "disagree": 0, "too_close_to_tell": 6}}, "HSE06-D3(BJ) against r²SCAN+rVV10": {"on_each_member's_sign": {"agree": 4, "disagree": 0}, "on_each_pair's_order": {"agree": 0, "disagree": 0, "too_close_to_tell": 6}, "mean_difference": 0.18, "mean_absolute_difference_as_percent_of_the_mean_size": 17.6, "mean_absolute_difference_in_changes_between_members_as_percent_of_their_mean_size": null}, "rev-vdW-DF2 against r²SCAN+rVV10": {"on_each_member's_sign": {"agree": 4, "disagree": 0}, "on_each_pair's_order": {"agree": 0, "disagree": 0, "too_close_to_tell": 6}, "mean_difference": 0.04, "mean_absolute_difference_as_percent_of_the_mean_size": 3.9, "mean_absolute_difference_in_changes_between_members_as_percent_of_their_mean_size": null}, "ωB97M-V against r²SCAN+rVV10": {"on_each_member's_sign": {"agree": 4, "disagree": 0}, "on_each_pair's_order": {"agree": 0, "disagree": 0, "too_close_to_tell": 6}, "mean_difference": 0.08, "mean_absolute_difference_as_percent_of_the_mean_size": 7.8, "mean_absolute_difference_in_changes_between_members_as_percent_of_their_mean_size": null}, "CCSD(T) on a cluster against r²SCAN+rVV10": {"on_each_member's_sign": {"agree": 4, "disagree": 0}, "on_each_pair's_order": {"agree": 0, "disagree": 0, "too_close_to_tell": 6}, "mean_difference": 0.11, "mean_absolute_difference_as_percent_of_the_mean_size": 10.8, "mean_absolute_difference_in_changes_between_members_as_percent_of_their_mean_size": null}, "RPBE against r²SCAN+rVV10": {"on_each_member's_sign": {"agree": 4, "disagree": 0}, "on_each_pair's_order": {"agree": 0, "disagree": 0, "too_close_to_tell": 6}, "mean_difference": 0.17, "mean_absolute_difference_as_percent_of_the_mean_size": 16.7, "mean_absolute_difference_in_changes_between_members_as_percent_of_their_mean_size": null}}}]}